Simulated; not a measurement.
{"reaction": "[Cd(SO₄)(H₂O)₅] + SO₄²⁻ ⇌ [Cd(SO₄)₂(H₂O)₄]²⁻ + H₂O", "what": "Binding of SO₄²⁻, to give Cd(II) with 2 × sulfate, at a net charge of −2", "ligand": {"name": "sulfate", "as_a_neutral_molecule": "H₂SO₄", "SMILES_without_its_movable_protons,_and_with_its_donors_numbered": "[O-:1]S([O-:2])(=[O:3])=[O:4]"}, "about": "An equilibrium in water at 25 °C and infinite dilution, of the sort that decides what wet etches, cleans and polishes dissolve and keep in solution. A complex here has one central atom, and is given in its lowest form found, with whatever number of bound waters that has. Ions and ligands are crossed to fill series, so many of these species would really precipitate, polymerise or react further, or form too slowly to be seen, and none of that is considered.", "series": ["Binding of SO₄²⁻, to give M(II) with 2 × sulfate, at a net charge of −2", "Binding of L, with a charge of −2, to give Cd(II) with 2 × L, at a net charge of −2", "Binding of SO₄²⁻, to give Cd(II) with n × sulfate, at a net charge of +2 − 2n"], "method": {"solvent": "There are two models of the water, both inside a continuum. The fuller one gives each solute 12 explicit outer waters, beyond any that are bound to its centre. The other has no outer waters. The continuum has no hydrogen bonds, and hydrates small or highly charged ions too weakly, so without outer waters a reaction that neutralises charge is often too favourable by many powers of ten.", "structures": "The learned potential OrbMol-v2, with a cheap continuum and corrections from DFT, searched the number of bound waters, the donors, the protons' places, the shape and the conformation. The lowest forms were then relaxed in B3LYP-D4 by PySCF, in C-PCM water with SMD's radii, with def2-SVP on H to F, def2-TZVP on heavier atoms (less the main groups' f functions), and diffuse functions on N, chalcogens and halogens. They were ranked by their free energy in ωB97M-V, the main method, less 8 kJ/mol for each bound water, which is our estimate of its gain from outer waters. The lowest was given outer waters, as were any close second and any likely form with one or two more bound waters, which may last only among outer ones. The lowest of those was then taken, by that method and the potential's vibrations, or by DFT's own where those were in doubt. It's used in every method. The model with no outer waters uses the form from which that cluster was begun, which needn't be its own lowest. Except under its clusters, a species is described below as it is with no outer waters.", "outer_waters": "The learned potential searched about 250 arrangements of the outer waters on that form, and B3LYP-D4 relaxed the whole of the likeliest cluster in which the solute keeps its protons and ligands. Its vibrations are from one-sided differences of DFT's forces, less the potential's estimate of their anharmonic error. A solute X has the chemical potential of X(H₂O)₁₂, less that of (H₂O)₁₂ at a twelfth of the liquid's concentration. One minimum so stands for the liquid's many arrangements. Bound waters may come off as it relaxes, which leaves more than 12 outer ones, and those further ones are subtracted at water's own chemical potential. The solute's conformation isn't searched again among the waters, so it may keep an inner hydrogen bond that they would really open. A free ligand, or an ion with only water's ligands, usually has the mean of two or three independent searches. Any CCSD(T) value with outer waters is ωB97M-V's, plus what CCSD(T) changes in the reaction without them, in which each proton is for this counted as H₃O⁺ less H₂O. There is none if a species has another form among the waters.", "free_energies": "All methods share the terms for nuclear motion: a rigid rotor with B3LYP-D4's unscaled harmonic vibrations, from differences of its forces, with Grimme's free-rotor entropy for modes under about 100 cm⁻¹. Small imaginary wavenumbers, which waters' nearly free turns often give, count as real. The terms include the spin's multiplicity and the symmetry number, which for a complex and its clusters is that of its donors on the nearest ideal polyhedron, halved if it's chiral and its ligand isn't. A linear complex has the whole molecule's, if that is larger. Other forms, conformers and orbital degeneracy aren't counted. Solutes are at 1 mol/L, and water is the pure liquid.", "energies": "Final energies are single points by PySCF, in the def2-TZVPD basis with density fitting, in SMD's continuum of water at 25 °C, with SMD18's radii for Br and I and at least 2 Å for each metal. Elements past Kr have def2's scalar-relativistic core potentials, and there is no other relativity, no spin–orbit coupling and no counterpoise correction. The second continuum is C-PCM, with 1.2 times the van der Waals radii (1.32 Å for H, and at least 2.4 Å for metals) and no surface tensions. The values in a vacuum are on the same structures. There most ions with two or more negative charges don't bind their last electrons, which only the basis holds in.", "water": "With outer waters, a water molecule's chemical potential is the step from (H₂O)₁₂ to (H₂O)₁₃, by the means of about 16 searches of each. Without them, it's that of one molecule in the continuum, at 55.34 mol/L.", "properties": "Charges, spins and Wiberg's bond orders are of ωB97M-V's orbitals in SMD, in intrinsic atomic orbitals that are built on the free atoms' Hartree–Fock orbitals. The frontier levels are that calculation's too, where the lowest empty one is often a diffuse state, and the dipole is about the centre of mass.", "tests": "Of 464 species that were searched again with twice the starts, 13 came out over 14 kJ/mol lower with outer waters, which is 2.5 powers of ten in a constant, and 13 as much higher. The largest fall was 25 kJ/mol. Of 925 searches of outer waters on ions that had several, 1 ended over 25 kJ/mol above their middle one, or the lower of two. Such a stray is left out, but wouldn't be noticed in a complex with a ligand, which nearly always has only one. In 189 reactions with no outer waters, ωB97M-V/def2-QZVPPD was 2.9 kJ/mol from the main method on average (4.2% of their free energies' mean size). In 189 reactions with no outer waters, ωB97M-V by Psi4 was 0.9 kJ/mol from the main method on average (1.3% of their free energies' mean size).", "runs": "The runs below include those on rival forms, whose warnings needn't apply to the forms that are used."}, "results": [{"model": "with 12 outer waters", "equation": "[Cd(SO₄)(H₂O)₅] + SO₄²⁻ ⇌ [Cd(SO₄)₂(H₂O)₄]²⁻ + H₂O", "known_error": "Against 553 binding constants that were measured, or follow from measured constants, ωB97M-V's values with 12 outer waters were 2.5 powers of ten off on average (50% of their mean size), with a mean error of +1.8. The other methods' average misses were: PBE0-D3(BJ) 3.3, r²SCAN-D4 2.9, CCSD(T) 2.5 (on 131). Between like-charged cases that differ only in the ion or the ligand, the 2741 changes were off by 67% of their measured mean size, and 92% of the 1754 of a power of ten or more had the right sign. Within one oxidation state, the 2708 changes were off by 67% of their measured mean size, and 92% of the 1736 of a power of ten or more had the right sign. The check of ωB97M-V, whose marks were 2 powers of ten, 50% and 85%, was missed. For the 270 with a ligand that we class, like this one, as binding by one donor, the mean error was +0.3, with a standard deviation of 1.9. For the 9 with this case's charges, the mean error was +1.2, with a standard deviation of 2.5. For the 25 with this ion, the mean error was +1.1, with a standard deviation of 2.6. For the 24 with this ligand, the mean error was +0.9, with a standard deviation of 1.7.", "scatter": "Independent searches of one solute's outer waters scatter by about 6 kJ/mol, which here is a standard deviation of about 1.5 in the value.", "log₁₀ K of binding": {"ωB97M-V": -1.6, "PBE0-D3(BJ)": -0.3, "r²SCAN-D4": -1.4}, "agreement": "The 3 methods agree in sign, and span 1.3, or 81% of ωB97M-V's value. They share the structures and the model of the water, whose errors aren't in that spread."}, {"model": "with no outer waters", "equation": "[Cd(SO₄)(H₂O)₅] + SO₄²⁻ ⇌ [Cd(SO₄)₂(H₂O)₄]²⁻ + H₂O", "known_error": "Against 553 binding constants that were measured, or follow from measured constants, ωB97M-V's values with no outer waters were 9.3 powers of ten off on average (185% of their mean size), with a mean error of +9.3. The other methods' average misses were: PBE0-D3(BJ) 10.0, r²SCAN-D4 10.1, LC-ωPBE-D3(BJ) 10.4, CCSD(T) 9.1 (on 188). Between like-charged cases that differ only in the ion or the ligand, the 2741 changes were off by 121% of their measured mean size, and 93% of the 1754 of a power of ten or more had the right sign. Within one oxidation state, the 2708 changes were off by 120% of their measured mean size, and 93% of the 1736 of a power of ten or more had the right sign. The check of ωB97M-V, whose marks were 2 powers of ten, 50% and 85%, was missed. For the 270 with a ligand that we class, like this one, as binding by one donor, the mean error was +6.9, with a standard deviation of 5.1. For the 9 with this case's charges, the mean error was +9.2, with a standard deviation of 4.6. For the 25 with this ion, the mean error was +6.9, with a standard deviation of 4.5. For the 24 with this ligand, the mean error was +8.6, with a standard deviation of 3.5.", "log₁₀ K of binding": {"ωB97M-V": 6.5, "PBE0-D3(BJ)": 7.3, "r²SCAN-D4": 7.9, "LC-ωPBE-D3(BJ)": 6.5}, "agreement": "The 4 methods agree in sign, and span 1.4, or 22% of ωB97M-V's value. They share the structures and the model of the water, whose errors aren't in that spread.", "in_another_continuum": {"ωB97M-V in C-PCM": 11.8}}], "free_energy's_parts_kJ_per_mol": {"ωB97M-V energy in a vacuum": -505.1, "ωB97M-V SMD solvation": 440.8, "B3LYP-D4 nuclear motion, with spin and symmetry": 27.3, "total with no outer waters": -37.0, "ωB97M-V change to the model with outer waters": 45.8, "total with 12 outer waters": 8.9}, "species": [{"species": "[Cd(SO₄)(H₂O)₅]", "spin": "singlet", "coordination_number": 6, "shape": "octahedral", "opposite_each_other": ["H₂O and H₂O", "H₂O and H₂O", "H₂O and sulfuryl O of SO₄"], "bonds_to_the_centre": [{"donor": "sulfuryl O of SO₄", "B3LYP-D4_lengths_Å": [2.282], "ωB97M-V_bond_orders": [0.13]}, {"donor": "H₂O", "B3LYP-D4_lengths_Å": [2.343, 2.344, 2.344, 2.351, 2.353], "ωB97M-V_bond_orders": [0.1, 0.11, 0.1, 0.1, 0.11]}], "ωB97M-V_charges_e": {"Cd": 1.59, "SO₄": -1.73, "H₂O, on average": 0.03}, "most_positive_proton": {"on": "O", "ωB97M-V_charge_e": 0.433, "B3LYP-D4_bond_length_Å": 0.971}, "ωB97M-V_levels_eV": {"highest filled": -9.841, "lowest empty": 0.38}, "ωB97M-V_dipole_D": 26.02, "ωB97M-V_SMD_solvation_energy_kJ_per_mol": -339.1, "B3LYP-D4_zero_point_energy_kJ_per_mol": 362.6, "symmetry_number": 4, "searched": {"relaxations by the learned potential": 660, "constitutions ranked by DFT": 65, "forms that DFT began to relax": 9}, "other_forms": [{"form": "[Cd(SO₄)(H₂O)₄]", "spin": "singlet", "shape": "trigonal bipyramidal", "donors": {"sulfuryl O of SO₄": 1, "H₂O": 4}, "free_energy_above_it_with_no_outer_waters_kJ_per_mol": {"ωB97M-V": 14.3, "PBE0-D3(BJ)": 11.4, "r²SCAN-D4": 17.4, "LC-ωPBE-D3(BJ)": 10.1}}], "forms_compared_with_outer_waters": {"about": "Each is from its own search, and as DFT left it. Their free energies are by ωB97M-V and the learned potential's vibrations, and are unsure by about 10 kJ/mol. ", "forms": [{"form": "[Cd(SO₄)(H₂O)₅]", "spin": "singlet", "shape": "octahedral", "donors": {"sulfuryl O of SO₄": 1, "H₂O": 5}, "free_energy_kJ_per_mol": 0}, {"form": "[Cd(SO₄)(H₂O)₆]", "spin": "singlet", "shape": "capped trigonal prismatic", "donors": {"sulfuryl O of SO₄": 1, "H₂O": 6}, "free_energy_kJ_per_mol": 3}]}, "its_clusters_with_outer_waters": [{"hydrogen_bonds_given_to_the_outer_waters": 8, "hydrogen_bonds_taken_from_them": 8, "ωB97M-V_charge_on_them_e": 0.09, "B3LYP-D4_bonds_to_the_centre_Å": {"sulfuryl O of SO₄": [2.359], "H₂O": [2.29, 2.338, 2.339, 2.345, 2.389]}, "ωB97M-V_chemical_potential_less_that_with_no_outer_waters_kJ_per_mol": -21.5}]}, {"species": "SO₄²⁻", "spin": "singlet", "ωB97M-V_most_negative_donor's_charge_e": -1.14, "ωB97M-V_levels_eV": {"highest filled": -9.054, "lowest empty": 1.174}, "ωB97M-V_dipole_D": 0.01, "ωB97M-V_SMD_solvation_energy_kJ_per_mol": -984.4, "B3LYP-D4_zero_point_energy_kJ_per_mol": 39.5, "symmetry_number": 12, "searched": {"relaxations by the learned potential": 176, "constitutions ranked by DFT": 1, "forms that DFT began to relax": 1}, "its_clusters_with_outer_waters": [{"hydrogen_bonds_given_to_the_outer_waters": 0, "hydrogen_bonds_taken_from_them": 10, "ωB97M-V_charge_on_them_e": -0.57, "ωB97M-V_chemical_potential_less_that_with_no_outer_waters_kJ_per_mol": -30.4}, {"hydrogen_bonds_given_to_the_outer_waters": 0, "hydrogen_bonds_taken_from_them": 9, "ωB97M-V_charge_on_them_e": -0.55, "ωB97M-V_chemical_potential_less_that_with_no_outer_waters_kJ_per_mol": -24.2}, {"hydrogen_bonds_given_to_the_outer_waters": 0, "hydrogen_bonds_taken_from_them": 10, "ωB97M-V_charge_on_them_e": -0.57, "ωB97M-V_chemical_potential_less_that_with_no_outer_waters_kJ_per_mol": -30.1}]}, {"species": "[Cd(SO₄)₂(H₂O)₄]²⁻", "spin": "singlet", "coordination_number": 6, "shape": "octahedral", "opposite_each_other": ["H₂O and H₂O", "H₂O and sulfuryl O of SO₄", "H₂O and sulfuryl O of SO₄"], "bonds_to_the_centre": [{"donor": "sulfuryl O of SO₄", "B3LYP-D4_lengths_Å": [2.291, 2.291], "ωB97M-V_bond_orders": [0.12, 0.12]}, {"donor": "H₂O", "B3LYP-D4_lengths_Å": [2.357, 2.359, 2.362, 2.362], "ωB97M-V_bond_orders": [0.1, 0.1, 0.1, 0.1]}], "ωB97M-V_charges_e": {"Cd": 1.57, "SO₄, on average": -1.73, "H₂O, on average": -0.03}, "most_positive_proton": {"on": "O", "ωB97M-V_charge_e": 0.419, "B3LYP-D4_bond_length_Å": 0.97}, "ωB97M-V_levels_eV": {"highest filled": -9.755, "lowest empty": 0.605}, "ωB97M-V_dipole_D": 19.91, "ωB97M-V_SMD_solvation_energy_kJ_per_mol": -851.9, "B3LYP-D4_zero_point_energy_kJ_per_mol": 348.4, "symmetry_number": 2, "searched": {"relaxations by the learned potential": 308, "constitutions ranked by DFT": 32, "forms that DFT began to relax": 9}, "other_forms": [{"form": "[Cd(SO₄)₂(H₂O)₅]²⁻", "spin": "singlet", "shape": "pentagonal bipyramidal", "donors": {"sulfuryl O of SO₄": 2, "H₂O": 5}, "free_energy_above_it_with_no_outer_waters_kJ_per_mol": {"ωB97M-V": 18.9, "PBE0-D3(BJ)": 26.2, "r²SCAN-D4": 17.3, "LC-ωPBE-D3(BJ)": 27.0}}, {"form": "[Cd(SO₄)₂(H₂O)₃]²⁻", "spin": "singlet", "shape": "octahedral", "donors": {"sulfuryl O of SO₄": 3, "H₂O": 3}, "free_energy_above_it_with_no_outer_waters_kJ_per_mol": {"ωB97M-V": 6.1, "PBE0-D3(BJ)": 9.7, "r²SCAN-D4": 11.0, "LC-ωPBE-D3(BJ)": 5.4}}], "B3LYP-D4_harmonic_wavenumbers_cm⁻¹": "27 29 45 54 63 74 82 94 102 104 121 160 173 198 200 226 232 245 256 269 289 371 376 378 392 439 440 443 444 525 528 532 534 578 580 589 590 601 602 890 894 915 919 939 945 987 998 1036 1038 1121 1123 1589 1591 1592 1592 3205 3210 3228 3233 3802 3803 3804 3806", "B3LYP-D4_atoms_Å": "Cd 0.000 0.000 0.000; O -1.418 -0.353 -1.764; S -1.880 -1.730 -2.174; O -2.791 -1.616 -3.319; O -2.569 -2.357 -1.008; O -0.678 -2.538 -2.530; O 1.318 1.584 -1.002; S 1.830 2.801 -0.270; O 2.659 3.601 -1.180; O 2.627 2.340 0.904; O 0.655 3.586 0.207; O 1.295 -1.755 -0.906; O -1.362 -1.497 1.209; O -1.276 1.825 0.787; O 1.467 0.126 1.844; H 0.647 -2.170 -1.539; H 1.480 -2.432 -0.236; H -1.877 -1.922 0.467; H -0.831 -2.208 1.599; H -0.641 2.581 0.651; H -1.413 1.765 1.745; H 1.971 0.959 1.627; H 0.982 0.318 2.662", "forms_compared_with_outer_waters": {"about": "Each is from its own search, and as DFT left it. Their free energies are by ωB97M-V and the learned potential's vibrations, and are unsure by about 10 kJ/mol. ", "forms": [{"form": "[Cd(SO₄)₂(H₂O)₄]²⁻", "spin": "singlet", "shape": "octahedral", "donors": {"sulfuryl O of SO₄": 2, "H₂O": 4}, "free_energy_kJ_per_mol": 0}, {"form": "[Cd(SO₄)₂(H₂O)₅]²⁻", "spin": "singlet", "shape": "pentagonal bipyramidal", "donors": {"sulfuryl O of SO₄": 2, "H₂O": 5}, "free_energy_kJ_per_mol": 12}]}, "its_clusters_with_outer_waters": [{"hydrogen_bonds_given_to_the_outer_waters": 4, "hydrogen_bonds_taken_from_them": 9, "ωB97M-V_charge_on_them_e": -0.29, "B3LYP-D4_bonds_to_the_centre_Å": {"sulfuryl O of SO₄": [2.293, 2.307], "H₂O": [2.324, 2.356, 2.394, 2.396]}, "ωB97M-V_chemical_potential_less_that_with_no_outer_waters_kJ_per_mol": -12.9}], "the_first_cluster's_B3LYP-D4_atoms_Å": "Cd 0.000 0.000 0.000; O -1.614 -0.465 -1.562; S -2.291 -1.812 -1.668; O -3.233 -1.768 -2.808; O -3.006 -2.094 -0.406; O -1.243 -2.839 -1.909; O 1.728 0.807 -1.299; S 2.591 1.943 -0.842; O 3.626 2.212 -1.857; O 3.226 1.570 0.456; O 1.731 3.145 -0.646; O 0.872 -2.169 -0.293; O -1.532 -0.955 1.573; O -0.634 2.210 0.340; O 1.385 0.237 1.940; H 0.179 -2.616 -0.833; H 0.828 -2.560 0.605; H -2.152 -1.460 0.991; H -0.973 -1.617 2.036; H 0.134 2.698 -0.044; H -0.521 2.305 1.320; H 2.165 0.701 1.548; H 0.896 0.923 2.460; O 0.431 -2.346 -4.075; H -0.116 -2.568 -3.287; H 0.718 -3.202 -4.427; O -5.269 0.107 -2.748; H -5.407 0.414 -3.656; H -4.580 -0.595 -2.819; O -0.209 2.135 3.023; H -1.136 1.887 3.260; H 0.006 3.035 3.369; O -2.707 1.041 3.152; H -2.343 0.281 2.648; H -3.236 1.536 2.480; O 0.666 4.643 3.630; H 1.212 4.697 4.429; H 1.306 4.724 2.873; O -1.924 -1.313 -5.295; H -1.044 -1.651 -5.025; H -2.460 -1.437 -4.484; O 4.846 3.585 1.516; H 4.324 2.795 1.246; H 5.211 3.896 0.658; O 2.331 4.855 1.479; H 3.254 4.549 1.632; H 2.039 4.282 0.735; O -3.442 1.670 -1.310; H -4.178 1.250 -1.810; H -2.734 0.992 -1.342; O 5.484 4.162 -1.174; H 6.354 3.855 -1.469; H 4.854 3.466 -1.473; O -4.138 2.412 1.218; H -5.087 2.238 1.295; H -3.896 2.112 0.302; O 0.672 -2.373 2.488; H 1.123 -1.499 2.505; H 0.982 -2.861 3.265"}], "run_times": ["a search by a learned potential (OrbMol-v2, with a cheap continuum), with single points by B3LYP-D4 in C-PCM water in PySCF (24 atoms): 379 s on 16 vCPUs (AMD EPYC).", "relaxation of the likeliest forms by B3LYP-D4 in C-PCM water, in PySCF (24 atoms): 1,439 s on 8 vCPUs (AMD EPYC).", "a search by a learned potential (OrbMol-v2, with a cheap continuum), with single points and forces by B3LYP-D4 in C-PCM water in PySCF, 3 runs (21 to 26 atoms): 331 to 783 s each on 16 vCPUs (AMD EPYC, Intel Xeon).", "a search by a learned potential (OrbMol-v2, with a cheap continuum), with single points by B3LYP-D4 in C-PCM water in PySCF, 2 runs (3 to 5 atoms): 18 to 42 s each on 8 vCPUs (AMD EPYC).", "relaxation of the likeliest forms by B3LYP-D4 in C-PCM water, in PySCF, 2 runs (3 to 5 atoms): 17 to 28 s each on 4 vCPUs (AMD EPYC).", "vibrations by B3LYP-D4 in C-PCM water, in PySCF, 2 runs (3 to 5 atoms): 5 to 33 s each on 4 vCPUs (AMD EPYC).", "def2-TZVPD single points in PySCF, in four functionals in SMD water, and in ωB97M-V also in C-PCM and a vacuum, 6 runs (3 to 21 atoms): 11 to 761 s each on 4 vCPUs (AMD EPYC, Intel Xeon).", "vibrations by B3LYP-D4 in C-PCM water, in PySCF, 5 runs (18 to 26 atoms): 480 to 1,774 s each on 16 vCPUs (AMD EPYC, Intel Xeon).", "a search for forms with more bound waters by a learned potential (OrbMol-v2, with a cheap continuum), with single points by B3LYP-D4 in C-PCM water in PySCF (24 atoms): 61 s on 8 vCPUs (Intel Xeon).", "a search of outer waters by a learned potential (OrbMol-v2, with a cheap continuum), 7 runs (41 to 62 atoms): 677 to 1,493 s each on 32 vCPUs (AMD EPYC).", "relaxation with outer waters by B3LYP-D4 in C-PCM water, in PySCF, 4 runs (41 to 57 atoms): 546 to 1,244 s each on 16 vCPUs (AMD EPYC, Intel Xeon).", "def2-TZVPD single points in PySCF, in three functionals in SMD water, 4 runs (57 to 62 atoms): 857 to 1,787 s each on 32 vCPUs (AMD EPYC, Intel Xeon).", "relaxation with outer waters by B3LYP-D4 in C-PCM water, in PySCF, 3 runs (59 to 62 atoms): 900 to 1,285 s each on 32 vCPUs (AMD EPYC, Intel Xeon).", "vibrations with outer waters by B3LYP-D4 in C-PCM water, in PySCF, 10 runs (41 to 59 atoms): 1,433 to 4,012 s each on 32 vCPUs (AMD EPYC, Intel Xeon).", "def2-TZVPD single points in PySCF, in three functionals in SMD water, 3 runs (41 atoms): 486 to 652 s each on 16 vCPUs (AMD EPYC).", "relaxation of the likeliest forms by B3LYP-D4 in C-PCM water, in PySCF (26 atoms): 1,153 s on 16 vCPUs (AMD EPYC).", "def2-TZVPD single points in PySCF, in four functionals in SMD water, and in ωB97M-V also in C-PCM and a vacuum, 4 runs (20 to 26 atoms): 578 to 1,049 s each on 8 vCPUs (AMD EPYC)."]}